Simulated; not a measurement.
{"formula": "BaZrSe3", "space_group": "Pnma", "property": "relaxed structure and formation energy", "method": {"name": "r²SCAN+rVV10", "program": "dft"}, "notes": ["A learned potential took the relaxation's first steps, and DFT finished it. No distortion of lower symmetry was looked for, except any that an order of spins or orbitals brings, so the crystal may be unstable against one.", "The hull is built from a list of measured and predicted phases of these elements, in the same method. Most of those were relaxed by a learned potential and then loosely by DFT, which in a few left the potential's cell as it was.", "In our tests the cohesive energies of 22 transition metals missed by 0.4 eV per atom on average, and a compound carries its elements' errors in proportion.", "A label such as Se1 counts that element's sites, in the structure's order.", "The formation energy is relative to bcc Ba, ω-Zr (lower in r²SCAN+rVV10 than its usual form) and trigonal Se.", "The relaxed crystal is itself among the listed phases, one from the Materials Project."], "caution": "Some of these results are doubtful; see the notes after them.", "values": {"formation_energy_eV_per_atom": -1.963, "energy_above_hull_meV_per_atom": 0, "cohesive_energy_eV_per_atom": 5.23, "band_gap_eV": 0.61, "gap_is_direct": true, "least_direct_gap_eV": 0.61, "density_g_per_cm3": 5.66, "volume_Å3_per_atom": 27.33, "magnetic_order": "none", "dimensions_of_bonding": 3, "is_polar": false, "nearest_neighbours_Å": {"Zr–Se": 2.57, "Ba–Se": 3.29}, "neighbours": {"Ba": "9 Se at 3.29 to 3.82 Å", "Zr": "6 Se at 2.57 to 2.78 Å [ZrSe₆ octahedron, angles 84 to 96°]", "Se1": "1 Zr at 2.57 Å and 4 Ba (2 at 3.29 and 2 at 3.30 Å)", "Se2": "2 Zr at 2.71 Å (96° apart) and 3 Ba (2 at 3.36 and 1 at 3.43 Å)", "Se3": "3 Zr (2 at 2.74 and 1 at 2.78 Å) and 2 Ba at 3.39 and 3.82 Å"}, "lowest_mixture_of_other_formulas": [{"formula": "Ba15Zr14Se42", "space_group": "R-3c", "share_of_atoms": 0.947, "formation_energy_eV_per_atom": -1.967, "structure_is_from": "the Materials Project"}, {"formula": "ZrSe3", "space_group": "P2_1/m", "share_of_atoms": 0.053, "formation_energy_eV_per_atom": -1.243, "structure_is_from": "the Materials Project"}], "energy_above_that_mixture_meV_per_atom": -35}, "structure": {"cell": {"a": 9.061, "b": 4.034, "c": 14.956}, "sites": [["Ba", "4c", 0.0675, 0.25, 0.1741], ["Zr", "4c", 0.3362, 0.25, 0.9401], ["Se", "4c", 0.2124, 0.25, 0.7854], ["Se", "4c", 0.3325, 0.25, 0.5053], ["Se", "4c", 0.4743, 0.25, 0.1062]], "relaxed_in": "r²SCAN+rVV10", "before_relaxation": {"source": "a calculated one from the Alexandria database", "space_group": "Pnma", "cell": {"a": 9.194, "b": 4.071, "c": 15.136}, "sites": [["Ba", "4c", 0.064, 0.25, 0.1745], ["Zr", "4c", 0.3366, 0.25, 0.9408], ["Se", "4c", 0.2153, 0.25, 0.7859], ["Se", "4c", 0.3316, 0.25, 0.5058], ["Se", "4c", 0.4757, 0.25, 0.1054]]}}, "notes_on_the_results": {"notes": ["With a gap as narrow as this crystal's, r²SCAN+rVV10 can put the wrong valley lowest, as it does in Ge.", "Through its 9 Se, Ba shares faces with 4 Ba and 1 Zr, edges with 2 Ba and 4 Zr, and corners with 4 Ba and 5 Zr. Through its 6 Se, Zr shares a face with 1 Ba, edges with 4 Ba and 4 Zr, and corners with 5 Ba.", "Learned potentials relaxed some other structures of this formula and put them higher, and DFT didn't calculate them. The nearest are in space groups P6_3/mmc and R3m, and are estimated to lie about 75 and 90 meV per atom higher.", "No moments survive from a start with parallel spins.", "The band gap is direct, at Γ.", "At its size, the gap in r²SCAN+rVV10 is typically 20 to 40% too narrow, by our tests, and can be under half the real one."], "on_the_method": {"known_error": "On compounds with a large volume per atom in our tests, it missed measured formation enthalpies by 0.06 eV per atom and volumes by 1.7% on average. Its competing phases and elements may have used any of our builds. Put on one zero, their energies agreed within 0.13 meV per atom in nine of ten, but about one magnetic run in fifty ended in another state."}}, "run_times": {"relaxation_and_ground_state": ["The learned potential PET-MAD, first guess at the structure, which DFT may not use (20 atoms): 11 s on 4 vCPUs (AMD EPYC).", "r²SCAN+rVV10 single point (20 atoms, 16 k-points, spin-polarised): 31 s on 4 vCPUs (AMD EPYC).", "r²SCAN+rVV10 single point, 2 runs (20 atoms): 11 s (72 k-points) and 16 s (96 k-points) on 16 vCPUs (AMD EPYC).", "r²SCAN+rVV10 relaxation (20 atoms, 36 k-points, 6 steps): 20 s on 16 vCPUs (AMD EPYC).", "r²SCAN+rVV10 single point with band energies, 2 runs (20 atoms, 48 k-points): 9 s (bands at 4 k-points) and 23 s (bands at 78 k-points) on 16 vCPUs (AMD EPYC).", "Together these used 24 vCPU-minutes."]}}